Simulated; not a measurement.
{"film": "amorphous HfAl₂O₅", "guest": "Na", "charge": "+1", "method": "Plane-wave PAW DFT in our DFT code, at Γ, in fixed periodic cells with one added atom of the guest. Many starts were proposed by a learned potential, and r²SCAN found every structure here, with a cutoff of 330 eV, coarse grids and a held total spin. Energies are single points at those structures, with a free spin and the program's search for lower electronic states, in r²SCAN, r²SCAN+rVV10 and PBEsol at 570 eV, and in HSE06 and DD-PBE0 at 510 eV. (The cutoffs are smooth, and the program's warnings quote their upper ends, 10% higher.) Another method may prefer another site, spin or path than r²SCAN's. DD-PBE0 is PBE0 with 1/ε∞ of exact exchange, here 0.3. A full shell with a wide gap was tested for a magnetic state only in r²SCAN. There is no spin–orbit coupling, and no thermal or zero-point term. A cell's highest filled and lowest empty Kohn–Sham levels are given where they lie at the guest, shifted for its images, which can put them outside the gap.", "cells": "The film is modelled by 6 periodic cells, with no surface, which were chosen from 8 for a low energy and a wide gap. First the learned potential PET-MAD-S 1.6 quenched them from the melt at a median rate of about 70 K/ps, with springs to keep hot anions from pairing. r²SCAN, in an earlier build of our DFT code, then aged each by keeping whichever of over 100 local disturbances lowered it, and r²SCAN+rVV10 relaxed it to zero stress. This record uses 2 of them.", "check_against_measurements": "This film and charge haven't been checked. In the method's main check, which it missed, singly charged ions' barriers in SiO₂ and As₂Se₃ were about a quarter too low. Six looser comparisons were from 56% too low to 31% too high, and four disputed or doubtful measurements were missed by factors of 2 to 9.", "known_errors": "Cells' barriers scatter by a median 21% of their mean. A missed chain leaves a barrier too high, and a missed site too low. Searched twice as hard from another seed, 11 barriers under 2.8 eV moved by a mean of 7% (37% at worst). Higher ones are usually too high: 11 moved by a mean of 12% (39% at worst), mostly downwards. The RPA, at r²SCAN's structures, differed from 113 full shells' barriers by a mean of 4%, and VASP's r²SCAN from 14 barriers by 1%. In cells four times as large, 9 barriers at charge +1 moved by a mean of 1.4%, and 3 other saddles weren't found again. Real films have rarer and deeper traps, and other defects, than a few small cells do.", "film_alone": {"atoms_in_a_cell": {"Al": 28, "Hf": 14, "O": 70}, "density_g_per_cm3": 5.83, "r²SCAN_permittivity_at_Γ_as_a_median_of_three_cells": {"static": 13.56, "optical": 3.38}, "gap_at_Γ_eV": {"r²SCAN": 4.77, "r²SCAN+rVV10": 4.72, "PBEsol": 4.12, "HSE06": 5.89, "DD-PBE0": 7.15}}, "definitions": "A cell's barrier is the highest top on the lowest chain of hops found that takes the guest from its lowest site to a site at least 10 Å away, and counts from the lowest site. The search, in r²SCAN, pulled the guest from the low sites in many directions, ran elastic bands between some of them, converged the saddles that mattered, and relaxed to both sides of each. The other methods were run only at the first site and r²SCAN's one or two highest tops, so they can miss their own highest. It's that atom's own barrier, with no field and no other defect. The charge is the whole cell's, and the barrier has no correction for its images. The film's strain energy is that of its atoms as they stand, with the guest taken away, over the untouched film. Its lasting change compares the last site with the first, each emptied and relaxed. Two of the film's atoms count as bonded up to 0.33 Å over their covalent radii's sum, unless both are Si, Ge, B or P and they share two or more N, O or C neighbours. A bond is listed as broken or made only if their distance also changes by over 0.5 Å, and a metal's contacts with metals, Si or Ge aren't listed.", "this_charge's_mean_energy_over_the_stablest_at_mid-gap_eV": {"r²SCAN": 0.0, "HSE06": 0.0}, "mean_barrier_eV": {"r²SCAN": 2.29, "r²SCAN+rVV10": 2.3, "PBEsol": 2.19, "HSE06": 2.31, "DD-PBE0": 2.32}, "methods_spread_percent_of_r²SCAN's": 6, "methods_agree_on_the_cells'_order": true, "rates": {"about": "log₁₀ of the rate a second of such a move, from each method's mean barrier, with an assumed prefactor of 10¹³ a second, no field, and the film and the charge unchanged. An error of 0.2 eV is 1.5 powers of ten at 400 °C.", "100 °C": {"r²SCAN": -17.9, "r²SCAN+rVV10": -18.1, "PBEsol": -16.6, "HSE06": -18.2, "DD-PBE0": -18.3, "r²SCAN's_slowest_and_fastest_cells": [-22.0, -14.0]}, "400 °C": {"r²SCAN": -4.1, "r²SCAN+rVV10": -4.2, "PBEsol": -3.4, "HSE06": -4.3, "DD-PBE0": -4.4, "r²SCAN's_slowest_and_fastest_cells": [-6.4, -2.0]}}, "by_cell": {"cell 1": {"search": "18 paths that a learned potential proposed, 606 pulls and 24 bands met 125 sites and 74 converged saddles, in 17,656 force calls, of which the last 784 gained little or nothing.", "barrier_eV": {"r²SCAN": 2.59, "r²SCAN+rVV10": 2.59, "PBEsol": 2.49, "HSE06": 2.62, "DD-PBE0": 2.62, "RPA on r²SCAN's orbitals, at Γ only, with a screening cutoff of 400 eV": 2.67}, "r²SCAN": {"lowest_site": {"film's_bonds_changed": {"broken": {"Al–O": 11, "Hf–O": 7}, "made": {"Al–O": 7, "Hf–O": 6}}, "neighbours_Å": "O 2.21, O 2.22, O 2.33, O 2.37, O 2.44, O 2.85", "guest's_Bader_charge_e": 0.87, "cell's_moment_μB": 0, "film's_strain_energy_eV": -1.35, "atoms_within_3.6_Å_of_the_guest_xyz": "O -1.30 0.46 1.73; O 1.58 0.59 -1.45; O -2.15 -0.44 -0.77; O 2.03 0.13 1.22; O 0.05 -2.43 -0.22; Al -1.77 -2.16 -0.53; O -1.68 2.29 0.24; Al -2.72 0.77 0.57; Al 2.95 -0.17 -0.37; Al 1.50 2.35 -1.46; Al -1.12 2.33 1.97; Al -1.07 -0.61 3.09; Al 2.18 1.91 1.66; Al 0.34 -3.02 1.44; O 0.64 2.68 2.00; Al 1.63 -0.39 -2.99; O 0.00 -2.01 2.84; O -2.12 -2.43 1.34; O -0.03 3.14 -1.69"}, "highest_top": {"distance_from_the_lowest_site_Å": 3.9, "film's_bonds_changed_since_then": {"made": {"Al–O": 1}}, "neighbours_Å": "O 2.08, O 2.19, O 2.28, O 2.35, Al 2.42, O 2.42, Al 2.52, O 2.52, Al 2.54, Hf 2.65, O 2.77", "guest's_Bader_charge_e": 0.84, "cell's_moment_μB": 0, "film's_strain_energy_eV": -0.46, "atoms_within_3.6_Å_of_the_guest_xyz": "O -0.49 -1.95 -0.54; O -1.32 1.53 -0.83; O 1.51 1.57 0.69; O -0.64 1.42 1.77; Al 0.89 0.67 2.15; O 0.98 -1.08 1.93; Al -0.10 2.51 0.21; O 0.89 0.16 -2.35; Al 1.08 -2.25 0.47; Hf -0.88 -0.61 -2.43; O 2.21 -1.51 -0.69; O -2.83 0.01 0.87; Al -2.97 0.88 -0.65; Al -2.38 1.26 2.05; O -2.97 -0.44 -1.91"}, "hops": [{"top_eV": 2.59, "neighbours_at_the_top_Å": "O 2.08, O 2.19, O 2.28, O 2.35, Al 2.42, O 2.42, Al 2.52, O 2.52, Al 2.54, Hf 2.65, O 2.77", "next_site_eV": 0.44, "neighbours_there_Å": "O 2.06, O 2.18, O 2.21, O 2.53, O 2.70, O 2.74, O 2.88", "guest_moves_Å": 7.8, "film's_largest_move_Å": 0.3, "lesser_sites_passed": 2}, {"top_eV": 2.5, "neighbours_at_the_top_Å": "O 2.04, O 2.04, O 2.19, O 2.45, O 2.62, O 2.69", "next_site_eV": 1.4, "neighbours_there_Å": "O 2.18, O 2.19, O 2.21, O 2.39, O 2.46, O 2.46, Al 2.67, O 2.75, O 2.78, O 2.89", "guest_moves_Å": 3.5, "film's_largest_move_Å": 1.3, "lesser_sites_passed": 1}, {"top_eV": 2.0, "neighbours_at_the_top_Å": "O 1.98, O 2.06, O 2.22, O 2.25, O 2.68", "next_site_eV": 0.36, "neighbours_there_Å": "O 2.26, O 2.28, O 2.34, O 2.35, O 2.60, O 2.61", "guest_moves_Å": 3.1, "film's_largest_move_Å": 0.3}], "film's_bonds_changed_at_the_end": {"broken": {"Al–O": 2}, "made": {"Al–O": 4, "Hf–O": 1}}, "lasting_change_in_the_film_eV": 0.34}}, "cell 2": {"search": "4 paths that a learned potential proposed, 540 pulls and 22 bands met 90 sites and 34 converged saddles, in 13,890 force calls, of which the last 3,932 gained little or nothing.", "barrier_eV": {"r²SCAN": 2.0, "r²SCAN+rVV10": 2.01, "PBEsol": 1.89, "HSE06": 2.0, "DD-PBE0": 2.02}, "r²SCAN": {"lowest_site": {"film's_bonds_changed": {"broken": {"Al–O": 6}, "made": {"Al–O": 5, "Hf–O": 1}}, "neighbours_Å": "O 2.28, O 2.30, O 2.44, O 2.45, O 2.56, O 2.63", "guest's_Bader_charge_e": 0.88, "cell's_moment_μB": 0, "film's_strain_energy_eV": 0.77, "atoms_within_3.6_Å_of_the_guest_xyz": "O -1.13 0.37 -1.95; O 1.97 0.29 1.15; O -1.69 1.69 0.49; O 1.23 -1.99 -0.73; O -1.39 -0.76 2.01; O 1.78 -0.01 -1.94; Al -2.35 1.29 -1.16; Al -1.99 0.84 2.00; Al 0.77 -1.49 -2.43; O -1.33 -2.69 0.18; Hf 3.02 -0.64 -0.40; Hf 0.70 -3.26 0.82; O 0.73 3.44 -0.46; O 0.55 -2.26 2.68"}, "highest_top": {"distance_from_the_lowest_site_Å": 10.8, "film's_bonds_changed_since_then": {"broken": {"Al–O": 6, "Hf–O": 4}, "made": {"Al–O": 8, "Hf–O": 1}}, "neighbours_Å": "O 2.17, O 2.18, O 2.22, O 2.25, O 2.46, Hf 2.73", "guest's_Bader_charge_e": 0.85, "cell's_moment_μB": 0, "film's_strain_energy_eV": 1.33, "atoms_within_3.6_Å_of_the_guest_xyz": "O 0.33 1.55 -1.47; O -1.35 1.50 0.81; O 0.37 -1.10 -1.90; O 1.29 -1.56 0.99; O -1.00 -0.82 2.09; Al -0.66 0.92 2.29; Al -1.21 2.18 -0.83; Al 1.39 0.39 -2.31; Hf 0.15 -2.68 -0.49; O 1.00 0.69 2.79; O -2.35 1.05 -1.64; O -2.98 -0.76 -0.08; Al 2.92 -0.76 0.95; O 2.86 -0.30 -1.55; O 3.12 1.00 1.06; O -1.73 -3.05 0.41; Hf 0.75 -1.43 3.20"}, "hops": [{"top_eV": 1.95, "neighbours_at_the_top_Å": "O 2.04, O 2.10, O 2.12, O 2.28", "next_site_eV": 0.25, "neighbours_there_Å": "O 2.15, O 2.20, O 2.27, O 2.34, O 2.35, O 2.90", "guest_moves_Å": 6.0, "film's_largest_move_Å": 0.8, "lesser_sites_passed": 1}, {"top_eV": 0.86, "neighbours_at_the_top_Å": "O 2.14, O 2.22, O 2.27, O 2.32, O 2.43", "next_site_eV": 0.45, "neighbours_there_Å": "O 2.11, O 2.18, O 2.28, O 2.31, O 2.55", "guest_moves_Å": 0.1, "film's_largest_move_Å": 1.1, "lesser_sites_passed": 1}, {"top_eV": 1.39, "neighbours_at_the_top_Å": "O 2.16, O 2.16, O 2.23, O 2.25, O 2.27, O 2.65", "next_site_eV": 1.05, "neighbours_there_Å": "O 2.12, O 2.14, O 2.17, O 2.20, O 2.22, O 2.76", "guest_moves_Å": 0.5, "film's_largest_move_Å": 2.0, "lesser_sites_passed": 1}, {"top_eV": 1.59, "neighbours_at_the_top_Å": "O 2.14, O 2.18, O 2.24, O 2.63, O 2.84, O 2.84, O 2.86", "next_site_eV": 0.7, "neighbours_there_Å": "O 2.19, O 2.33, O 2.40, O 2.50, O 2.51, O 2.55, O 2.62, O 2.90", "guest_moves_Å": 4.3, "film's_largest_move_Å": 0.2, "lesser_sites_passed": 3}, {"top_eV": 1.06, "neighbours_at_the_top_Å": "O 2.19, O 2.33, O 2.50, O 2.51, O 2.52, O 2.62, O 2.63, O 2.75", "next_site_eV": 0.68, "neighbours_there_Å": "O 2.24, O 2.35, O 2.39, O 2.46, O 2.52, O 2.71, O 2.71, O 2.74, Al 2.81", "guest_moves_Å": 0.2, "film's_largest_move_Å": 1.0, "lesser_sites_passed": 1}, {"top_eV": 2.0, "neighbours_at_the_top_Å": "O 2.17, O 2.18, O 2.22, O 2.25, O 2.46, Hf 2.73", "next_site_eV": 1.56, "neighbours_there_Å": "O 2.13, O 2.17, O 2.18, O 2.26, O 2.38, O 2.44, Al 2.53, Hf 2.71, O 2.78", "guest_moves_Å": 3.8, "film's_largest_move_Å": 0.7, "lesser_sites_passed": 1}], "film's_bonds_changed_at_the_end": {"broken": {"Al–O": 6, "Hf–O": 4}, "made": {"Al–O": 8, "Hf–O": 1}}, "lasting_change_in_the_film_eV": 0.48}}}, "doubts": ["Some of these results are doubtful; see the notes after them."], "notes_on_the_results": {"doubts": ["The search in cell 1 was still finding lower chains or sites near its end."]}, "run_times": ["further relaxations at one charge, in r²SCAN at the searches' cutoff, in our DFT code, 2 runs (113 atoms): 57 to 63 s each on one H100.", "a stretch of the search for hops, in r²SCAN at the searches' cutoff, in our DFT code, 4 runs (113 atoms): 308 to 1,318 s each on one H100.", "searches for saddles and their ends with a learned potential, and not DFT, 4 runs (113 atoms): 521 to 713 s each on one shared H100.", "saddles from proposed paths, in r²SCAN at the searches' cutoff, in our DFT code, 2 runs (113 atoms): 72 to 232 s each on one H100.", "single points in r²SCAN, with the search for lower states, in our DFT code, 7 runs (112 to 113 atoms): 202 to 633 s each on 8 vCPUs (AMD EPYC 9755).", "single points in r²SCAN, then r²SCAN+rVV10, then PBEsol, with the search for lower states, in our DFT code, 6 runs (113 atoms): 111 to 172 s each on 8 vCPUs (AMD EPYC 9755).", "single points in HSE06, then DD-PBE0, with the search for lower states, in our DFT code, 6 runs (113 atoms): 16 to 25 s each on one H100.", "relaxations of the film with the guest taken out, in r²SCAN at the searches' cutoff, in our DFT code, 2 runs (112 atoms): 171 to 281 s each on 4 vCPUs (AMD EPYC 9755).", "single point with r²SCAN, then the RPA, in our DFT code, 3 runs (113 atoms): 35 to 36 s each on one H100."]}